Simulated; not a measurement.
{"material": "amorphous SiO₂/largely crystalline HfO₂ with an oxide layer of 75% Y and 25% Ge", "family": "dipole layers between amorphous silica and largely crystalline hafnia", "design": {"dopant": "Y", "codopant": "Ge", "share": 25}, "added_cations_1e14_per_cm2": {"Ge": 1.81, "Y": 5.44}, "method": "Learned potentials made this structure. NEP89 quenched the two films, and PET-MAD relaxed them, and then, with every mass set to 25 u, melted the middle of the stack at 5000 K, held it at 3200 K for 4.5 ps, cooled it to 1400 K in 9 ps and then to 100 K, and relaxed it. r²SCAN at 500 eV (PAW, Γ point, dipole correction) then relaxed it for up to 12 steps, towards 0.12 eV/Å. Atoms tagged 0 stayed where the potentials put them, and those tagged 2 moved as one body. The undoped stacks' and crystalline oxides' values were calculated beforehand in the DFT code, with the same PAW files. A threshold shift is the vacuum step of a blank, which is the same stack with a layer of HfO₂, less this stack's.", "check_against_measurements": "This method missed its check: for six elements, differences between mean shifts were 0.32 V off, where 0.25 was allowed and predicting no change gives 0.44. That supports a large change's direction, and not its size. The other quantities are unchecked. No measured shift was compared for Ge. Measured with Y alone, in other stacks: −0.14 V for 0.1 nm of its oxide, and −0.22 V for 0.7 nm (Zheng et al., IEEE Transactions on Electron Devices, 2022).", "limits": "There is no silicon channel, gate metal or fixed charge, and the layer was put at the interface by hand. The potentials have no explicit long-range electrostatics. PET-MAD's energies favour large dipoles more than r²SCAN's do, so it probably exaggerates differences between layers. The slab's free faces can set its gap. The melt's height is fixed by an assumed volume for each oxide, which the added thickness mostly repeats.", "note": "This is one small glass. Its step scatters from glass to glass by 0.6 to 1.2 V, depending on the layer, so only the mean of many is a prediction. A state's shares are as the DFT code divides it among the atoms, and another division would give other shares.", "zero_of_the_shifts": "The blank only adds HfO₂ to HfO₂, which should shift nothing, yet its vacuum step lies 0.26 ± 0.05 V from that of the stack with no layer, for an unknown cause. So the zero of these shifts is unsure by about that much, and those from the blank were mostly more negative than the measured ones.", "threshold_shift_of_all_cells_V": {"mean": -0.322, "standard_error": 0.075, "cells": 128, "mean_from_the_stack_with_no_layer": -0.057}, "r2SCAN": {"vacuum_step_hafnia_less_silica_eV": -1.696, "slab_gap_eV": 4.139, "highest_filled_state_shares": {"O": 0.95, "Si": 0.02, "Hf": 0.01, "Y": 0.02, "Ge": 0.0}, "lowest_empty_state_shares": {"O": 0.4, "Si": 0.0, "Hf": 0.6, "Y": 0.0, "Ge": 0.0}, "threshold_shift_V": 0.089, "largest_force_left_eV_per_angstrom": 0.112, "dopants": {"Ge": {"effective_coordination_number": 4.36, "oxygen_bond_angstrom": 1.783, "share_of_its_oxygens_on_Si": 0.33, "share_of_its_oxygens_on_Hf": 0.78}, "Y": {"effective_coordination_number": 5.76, "oxygen_bond_angstrom": 2.292, "share_of_its_oxygens_on_Si": 0.24, "share_of_its_oxygens_on_Hf": 0.79}}, "Si_O_Si_bridges": 43, "oxygens_on_one_Si": 10, "O_O_bonds": 0}, "structure_from_the_learned_potentials": {"cell_angstrom": [10.5, 10.5, 29.0], "elements": "O O O Si O Si O Si O O O Si Si O Si O Si O O Si O O O Si Si O O O Si Si O Si O Si O Si O Si O Si O O Si O Si O O O O Si O O O O O O O O O O Si O Si O Si O O O O O Si O Hf Hf O Hf O O O O O O Hf O Hf Hf O Hf O Hf O O O O O Hf Hf Hf O O Hf O Hf O O O O Hf Hf O O O Hf O O O Hf O O Hf O O O Hf O O O O O O Hf O Hf O O O Hf O O Hf O O Hf O O Y O Y O O Y O O O Y Ge O O O Y Ge O Y O O", "tags": "111010011010001111101001000000111001010101100100101101010011110010001110222112122122121111221112111212121121212122121122212221212111212212121221111111111111111111111", "positions_angstrom": [[2.515, 5.874, 9.941], [3.589, 8.948, 14.056], [4.521, 0.581, 9.836], [3.048, 6.274, 8.471], [5.714, 5.605, 9.636], [3.704, 4.766, 6.006], [3.866, 1.414, 7.516], [4.322, 7.758, 13.267], [0.42, 9.635, 13.814], [5.513, 8.206, 5.391], [6.059, 3.819, 11.462], [8.765, 9.824, 6.324], [5.03, 0.634, 8.333], [2.208, 0.648, 5.567], [2.298, 6.328, 11.495], [5.882, 8.244, 12.843], [5.589, 7.096, 9.004], [8.633, 8.527, 13.718], [8.313, 1.135, 9.889], [8.962, 6.721, 6.515], [2.083, 4.904, 12.298], [8.94, 5.704, 7.794], [10.147, 10.12, 5.479], [0.722, 4.084, 12.663], [7.987, 1.631, 8.31], [7.657, 6.452, 5.544], [0.04, 3.918, 8.952], [5.44, 9.821, 7.441], [5.764, 9.775, 5.834], [8.961, 4.293, 8.591], [3.703, 7.078, 11.939], [6.833, 7.971, 11.491], [9.289, 0.382, 12.22], [3.611, 1.467, 5.916], [2.461, 5.691, 5.403], [6.791, 5.044, 10.705], [8.666, 0.412, 7.513], [8.899, 10.352, 10.727], [1.766, 6.825, 7.649], [0.859, 10.466, 9.119], [6.324, 6.992, 7.588], [8.089, 4.436, 9.942], [3.228, 1.367, 10.448], [6.371, 1.542, 8.383], [6.106, 6.777, 5.983], [7.962, 9.081, 11.166], [8.414, 3.063, 7.661], [5.112, 5.533, 5.58], [10.148, 9.699, 9.886], [1.471, 6.856, 6.04], [6.012, 8.161, 10.107], [0.353, 1.505, 9.007], [4.819, 0.511, 5.239], [1.031, 3.029, 13.905], [8.879, 8.308, 6.92], [3.923, 2.02, 11.802], [3.632, 4.993, 7.626], [3.628, 3.132, 5.593], [1.08, 7.268, 11.891], [2.463, 2.682, 9.826], [9.362, 10.008, 13.596], [7.26, 6.377, 11.571], [1.202, 9.896, 5.986], [1.726, 8.403, 5.506], [5.144, 2.902, 12.46], [1.096, 9.805, 7.59], [4.09, 7.516, 8.669], [7.354, 10.024, 5.507], [6.155, 1.89, 13.235], [2.12, 0.142, 10.192], [0.828, 2.833, 9.832], [10.402, 6.494, 5.773], [4.156, 9.322, 23.327], [9.413, 9.317, 23.339], [5.303, 0.569, 23.761], [8.224, 5.626, 19.585], [1.583, 4.201, 20.095], [0.377, 2.317, 21.942], [0.307, 9.102, 18.895], [5.629, 5.821, 21.942], [5.299, 4.071, 23.756], [9.904, 6.32, 18.66], [4.152, 5.818, 23.326], [8.159, 2.317, 21.756], [7.037, 1.812, 14.944], [1.494, 0.569, 22.224], [6.897, 4.085, 20.07], [8.244, 5.095, 15.893], [1.294, 2.535, 18.188], [2.967, 5.761, 19.646], [0.38, 9.318, 21.944], [8.154, 5.82, 21.755], [1.859, 0.604, 20.068], [4.27, 4.925, 16.299], [10.097, 5.078, 13.259], [1.489, 7.567, 22.22], [8.068, 2.276, 19.616], [5.822, 7.838, 18.419], [1.599, 7.311, 15.435], [2.863, 0.573, 23.7], [0.421, 7.595, 17.253], [0.056, 7.563, 23.754], [2.806, 2.423, 19.56], [5.299, 7.569, 23.758], [2.482, 8.106, 17.592], [6.992, 0.545, 20.066], [8.117, 0.569, 23.718], [3.462, 6.792, 16.362], [4.154, 2.318, 23.329], [2.412, 0.046, 17.557], [2.902, 5.815, 21.738], [2.001, 7.506, 20.158], [1.49, 4.067, 22.222], [2.908, 9.33, 21.739], [0.064, 9.387, 16.495], [5.634, 9.322, 21.947], [0.525, 0.54, 17.775], [7.051, 2.3, 17.928], [2.859, 4.07, 23.695], [9.411, 2.314, 23.339], [0.374, 5.816, 21.939], [7.339, 5.484, 17.719], [8.114, 7.569, 23.712], [6.744, 4.069, 22.238], [0.056, 4.066, 23.757], [6.839, 5.928, 14.766], [2.906, 2.316, 21.738], [4.294, 2.01, 18.343], [2.86, 7.571, 23.69], [9.35, 6.769, 15.944], [2.53, 9.282, 19.318], [6.346, 3.628, 15.715], [9.408, 5.815, 23.338], [7.195, 7.446, 19.964], [8.113, 4.068, 23.712], [8.163, 9.326, 21.756], [0.458, 4.36, 18.318], [0.06, 0.566, 23.759], [4.624, 9.247, 19.081], [6.748, 0.57, 22.242], [4.049, 4.074, 19.731], [5.633, 2.319, 21.948], [6.744, 7.57, 22.239], [5.248, 7.891, 16.484], [6.07, 0.325, 15.87], [10.482, 7.184, 13.718], [9.362, 3.886, 19.444], [5.746, 0.5, 18.03], [1.944, 5.658, 17.815], [4.308, 6.528, 14.394], [5.49, 3.972, 18.035], [8.69, 3.118, 14.909], [7.337, 9.097, 17.753], [9.449, 0.942, 19.032], [1.959, 9.722, 15.275], [10.415, 2.857, 15.215], [4.531, 6.319, 18.512], [0.376, 3.112, 11.375], [10.26, 4.186, 16.432], [8.673, 9.423, 19.578], [5.308, 4.941, 14.813], [4.572, 3.954, 13.564], [7.109, 8.85, 15.388], [8.431, 0.294, 14.705], [0.392, 1.358, 15.914]]}, "structure_after_r2SCAN": {"cell_angstrom": [10.5, 10.5, 29.0], "elements": "O O O Si O Si O Si O O O Si Si O Si O Si O O Si O O O Si Si O O O Si Si O Si O Si O Si O Si O Si O O Si O Si O O O O Si O O O O O O O O O O Si O Si O Si O O O O O Si O Hf Hf O Hf O O O O O O Hf O Hf Hf O Hf O Hf O O O O O Hf Hf Hf O O Hf O Hf O O O O Hf Hf O O O Hf O O O Hf O O Hf O O O Hf O O O O O O Hf O Hf O O O Hf O O Hf O O Hf O O Y O Y O O Y O O O Y Ge O O O Y Ge O Y O O", "tags": "111010011010001111101001000000111001010101100100101101010011110010001110222112122122121111221112111212121121212122121122212221212111212212121221111111111111111111111", "positions_angstrom": [[2.562, 5.758, 9.908], [3.821, 8.715, 13.98], [4.51, 0.537, 9.821], [3.048, 6.274, 8.471], [5.708, 5.566, 9.603], [3.704, 4.766, 6.006], [3.866, 1.414, 7.516], [4.537, 7.547, 13.173], [0.635, 9.433, 13.64], [5.513, 8.206, 5.391], [6.054, 3.732, 11.385], [8.765, 9.824, 6.324], [5.03, 0.634, 8.333], [2.208, 0.648, 5.567], [2.428, 6.202, 11.458], [6.074, 8.124, 12.819], [5.587, 7.068, 8.997], [8.858, 8.307, 13.529], [8.341, 1.126, 9.886], [8.962, 6.721, 6.515], [2.195, 4.807, 12.3], [8.94, 5.704, 7.794], [10.147, 10.12, 5.479], [0.862, 3.942, 12.659], [7.987, 1.631, 8.31], [7.657, 6.452, 5.544], [0.04, 3.918, 8.952], [5.44, 9.821, 7.441], [5.764, 9.775, 5.834], [8.961, 4.293, 8.591], [3.863, 6.919, 11.85], [6.952, 7.89, 11.42], [9.434, 0.269, 12.152], [3.611, 1.467, 5.916], [2.461, 5.691, 5.403], [6.782, 4.971, 10.652], [8.666, 0.412, 7.513], [8.945, 10.318, 10.665], [1.766, 6.825, 7.649], [0.88, 10.457, 9.099], [6.324, 6.992, 7.588], [8.089, 4.363, 9.93], [3.226, 1.315, 10.45], [6.371, 1.542, 8.383], [6.106, 6.777, 5.983], [8.023, 9.036, 11.087], [8.414, 3.063, 7.661], [5.112, 5.533, 5.58], [10.168, 9.66, 9.812], [1.471, 6.856, 6.04], [6.034, 8.111, 10.11], [0.381, 1.496, 8.982], [4.819, 0.511, 5.239], [1.304, 2.81, 13.772], [8.879, 8.308, 6.92], [3.956, 1.9, 11.811], [3.632, 4.993, 7.626], [3.628, 3.132, 5.593], [1.218, 7.15, 11.823], [2.49, 2.648, 9.834], [9.578, 9.799, 13.455], [7.326, 6.288, 11.489], [1.202, 9.896, 5.986], [1.726, 8.403, 5.506], [5.258, 2.717, 12.39], [1.096, 9.805, 7.59], [4.09, 7.516, 8.669], [7.354, 10.024, 5.507], [6.355, 1.696, 13.036], [2.11, 0.111, 10.205], [0.853, 2.824, 9.799], [10.402, 6.494, 5.773], [4.597, 8.959, 23.104], [9.854, 8.954, 23.116], [5.744, 0.206, 23.538], [8.62, 5.275, 19.335], [1.987, 3.853, 19.881], [0.818, 1.954, 21.719], [0.691, 8.778, 18.728], [6.07, 5.458, 21.718], [5.74, 3.708, 23.533], [10.318, 5.981, 18.485], [4.593, 5.455, 23.103], [8.6, 1.954, 21.533], [7.274, 1.54, 14.742], [1.935, 0.206, 22.001], [7.292, 3.731, 19.844], [8.642, 4.794, 15.583], [1.67, 2.195, 17.987], [3.378, 5.411, 19.428], [0.821, 8.955, 21.72], [8.595, 5.457, 21.532], [2.261, 0.263, 19.852], [4.665, 4.69, 16.174], [10.235, 4.864, 13.391], [1.93, 7.204, 21.997], [8.442, 1.937, 19.38], [6.201, 7.518, 18.22], [1.907, 7.035, 15.278], [3.304, 0.21, 23.476], [0.78, 7.3, 17.091], [0.497, 7.2, 23.531], [3.206, 2.081, 19.328], [5.74, 7.206, 23.534], [2.832, 7.744, 17.468], [7.382, 0.201, 19.848], [8.558, 0.206, 23.494], [3.749, 6.5, 16.174], [4.595, 1.955, 23.105], [2.789, -0.312, 17.368], [3.343, 5.452, 21.514], [2.405, 7.142, 19.956], [1.931, 3.704, 21.998], [3.349, 8.966, 21.516], [0.4, 9.084, 16.334], [6.075, 8.958, 21.724], [0.912, 0.206, 17.637], [7.433, 1.944, 17.683], [3.3, 3.707, 23.472], [9.852, 1.951, 23.115], [0.815, 5.453, 21.715], [7.776, 5.128, 17.476], [8.555, 7.206, 23.489], [7.185, 3.706, 22.015], [0.497, 3.702, 23.533], [7.162, 5.675, 14.562], [3.348, 1.953, 21.515], [4.668, 1.692, 18.091], [3.301, 7.208, 23.466], [9.698, 6.483, 15.799], [2.938, 8.932, 19.139], [6.698, 3.365, 15.509], [9.849, 5.452, 23.114], [7.613, 7.107, 19.739], [8.554, 3.705, 23.489], [8.604, 8.963, 21.533], [0.852, 4.027, 18.126], [0.501, 0.203, 23.536], [5.008, 8.921, 18.9], [7.19, 0.207, 22.018], [4.444, 3.71, 19.524], [6.074, 1.956, 21.725], [7.185, 7.207, 22.016], [5.547, 7.594, 16.326], [6.287, 0.051, 15.638], [10.706, 7.013, 13.676], [9.757, 3.534, 19.241], [6.095, 0.166, 17.812], [2.362, 5.29, 17.594], [4.605, 6.275, 14.225], [5.897, 3.656, 17.833], [9.007, 2.734, 14.75], [7.667, 8.804, 17.519], [9.825, 0.608, 18.839], [2.209, 9.581, 15.066], [10.726, 2.502, 15.082], [4.992, 5.968, 18.419], [0.402, 3.086, 11.344], [10.591, 3.837, 16.272], [9.03, 9.082, 19.339], [5.642, 4.701, 14.676], [4.74, 3.688, 13.575], [7.3, 8.59, 15.164], [8.672, 0.017, 14.616], [0.785, 1.02, 15.742]]}, "run_times": ["melt and quench of 2 cells with the learned potential PET-MAD, 64 runs (165 atoms): 2,286 to 6,324 s each on 4 vCPUs (AMD EPYC, Intel Xeon).", "r²SCAN relaxation, 128 runs (165 atoms): 93 to 1,275 s each on 16 vCPUs (AMD EPYC, Intel Xeon).", "HSE06 single point, 4 runs (165 atoms): 415 to 929 s each on 16 vCPUs (AMD EPYC, Intel Xeon)."]}